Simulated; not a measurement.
{"formula": "AgMg3(CO3)4", "space_group": "C2", "property": "dielectric response", "method": {"name": "r²SCAN finite displacements for the vibrations and the Born charges, by forces and Berry phases, and HSE06 perturbation theory for the electronic permittivity, at 0 K, in its magnetic order and averaged over that order's domains", "program": "dft", "known_error": "In our tests of this method on magnetic insulators in which HSE06 gave a value, most of them with a U, the electronic permittivity was typically 5% from the measured one (12 crystals, whose mean errors reached 10%), and the static one typically 7% (15, many measured at room temperature, whose mean errors reached 21%), but no tested crystal had a moment on a 4d or 5d metal."}, "notes": ["Perturbation theory here doesn't take r²SCAN with spin, so the electronic permittivity is HSE06's, on the same structure.", "The indices and the reflectance, at normal incidence, hold well below the gap and above the vibrations, and the polarisability is by Clausius and Mossotti's relation. A single permittivity is a mean over directions, and the single index and the reflectance follow from the mean electronic permittivity. The principal indices are listed lowest first, and the birefringence is their spread.", "Tensors have x along a and y in the plane of a and b, and a Born tensor is that of the atom at its site's listed position, with a row for each direction of the field. An element's sites are numbered in the structure's order.", "The listed frequencies are harmonic, at Γ and transverse, with each degenerate set given once. Stability away from Γ wasn't calculated.", "The static permittivity is for a cell that keeps its shape, so it leaves out any part from a piezoelectric strain.", "The remaining notes are on the crystal's structure and ground state.", "r²SCAN can choose the wrong magnetic order, or give one to a crystal that really has none."], "caution": "Some of these results are doubtful; see the notes after them.", "structure": {"cell": {"a": 7.504, "b": 9.54, "c": 6.069, "beta": 111.6}, "sites": [["Ag", "2a", 0, 0, 0], ["Mg", "2a", 0, 0.4223, 0], ["Mg", "4c", 0.227, 0.7393, 0.5423], ["C", "2b", 0, 0.0073, 0.5], ["C", "2b", 0, 0.4666, 0.5], ["C", "4c", 0.229, 0.697, 0.0447], ["O", "2b", 0, 0.6012, 0.5], ["O", "2b", 0, 0.8742, 0.5], ["O", "4c", 0.0676, 0.3993, 0.3648], ["O", "4c", 0.0816, 0.0755, 0.3805], ["O", "4c", 0.1783, 0.7609, 0.194], ["O", "4c", 0.2044, 0.2629, 0.0923], ["O", "4c", 0.2171, 0.561, 0.0286]], "relaxed_in": "r²SCAN", "starting_structure": "a calculated one from the Alexandria database"}, "values": {"static_permittivity": 8.31, "electronic_permittivity": 3.76, "ionic_permittivity": 4.55, "refractive_index": 1.94, "principal_refractive_indices": [1.756, 1.76, 2.259], "birefringence": 0.503, "reflectance_below_the_gap": 0.102, "electronic_polarisability_Å3_per_formula_unit": 23.1, "static_permittivity_tensor": [[8.92, 0, -1.96], [0, 7.19, 0], [-1.96, 0, 8.84]], "electronic_permittivity_tensor": [[4.29, 0, -0.99], [0, 3.1, 0], [-0.99, 0, 3.9]], "born_charges_e": [{"site": "Ag", "mean": 2.33, "tensor": [[2.66, 0, -0.51], [0, 1.32, 0], [-0.35, 0, 3.01]]}, {"site": "Mg1", "mean": 2.45, "tensor": [[2.78, 0, -0.02], [0, 2.35, 0], [-0.19, 0, 2.21]]}, {"site": "Mg2", "mean": 2.31, "tensor": [[2.26, 0.01, -0.38], [0.02, 2.34, 0.08], [0.06, -0.25, 2.33]]}, {"site": "C1", "mean": 2.98, "tensor": [[2.68, 0, -1.63], [0, 3.39, 0], [-3.66, 0, 2.87]]}, {"site": "C2", "mean": 2.17, "tensor": [[1.79, 0, -1.18], [0, 3.05, 0], [-1.19, 0, 1.68]]}, {"site": "C3", "mean": 1.78, "tensor": [[0.95, -1.57, -0.6], [0.29, 2.68, 0.02], [-1.05, 0.4, 1.71]]}, {"site": "O1", "mean": -1.6, "tensor": [[-1.45, 0, -0.04], [0, -2.49, 0], [0.16, 0, -0.85]]}, {"site": "O2", "mean": -1.77, "tensor": [[-1.37, 0, 0.19], [0, -2.75, 0], [0.57, 0, -1.18]]}, {"site": "O3", "mean": -1.49, "tensor": [[-1.43, 0.42, 0.82], [0.5, -1.45, -0.34], [0.6, -0.39, -1.58]]}, {"site": "O4", "mean": -1.81, "tensor": [[-1.49, -0.53, 1.2], [-0.37, -1.22, 0.49], [1.42, 0.52, -2.72]]}, {"site": "O5", "mean": -1.61, "tensor": [[-1.57, 1.52, 1.18], [0.4, -1.54, -0.52], [0.62, -0.52, -1.72]]}, {"site": "O6", "mean": -1.2, "tensor": [[-0.71, -0.4, -0.02], [0.54, -1.54, -0.49], [0.51, -0.22, -1.36]]}, {"site": "O7", "mean": -1.26, "tensor": [[-1.55, -0.32, -0.61], [-0.42, -1.7, 0.01], [0.17, -0.07, -0.53]]}], "infrared_active_frequencies_cm-1": [93, 99, 106, 149, 160, 166, 170, 179, 185, 188, 197, 202, 211, 229, 230, 238, 255, 267, 273, 276, 280, 301, 311, 315, 353, 365, 366, 387, 388, 391, 397, 397, 410, 670, 672, 682, 715, 718, 718, 729, 733, 835, 847, 849, 876, 1095, 1101, 1113, 1124, 1375, 1394, 1401, 1471, 1473, 1510, 1519, 1547], "permittivity_that_each_adds": [0.21, 0.11, 0.09, 0.03, 0.03, 0.04, 0.15, 0.03, 0.08, 0.04, 0.23, 0.16, 0.08, 0.19, 0.18, 0.13, 0.2, 0.01, 0.12, 0.0, 0.13, 0.03, 0.08, 0.01, 0.12, 0.48, 0.29, 0.19, 0.19, 0.19, 0.0, 0.14, 0.01, 0.01, 0.0, 0.0, 0.0, 0.0, 0.0, 0.02, 0.0, 0.04, 0.0, 0.0, 0.01, 0.01, 0.0, 0.0, 0.0, 0.02, 0.12, 0.17, 0.05, 0.04, 0.02, 0.04, 0.0], "other_optical_frequencies_cm-1": [], "highest_polar_longitudinal_frequency_cm-1": 1585}, "ground_state": {"method": "r²SCAN", "program": "dft", "energy_above_hull_meV_per_atom": 22, "magnetic_order": "antiferromagnetic", "kind_of_order_is_decided_in_this_method": false}, "notes_on_the_results": {"notes": ["Of the 4.55 that the ions add to the mean permittivity, 0.48 comes from the vibration at 365 cm⁻¹ (kinetic energy 48% Mg and 48% O). The lowest vibration that adds 0.1 or more is at 93 cm⁻¹ (55% Ag and 31% O), and adds 0.21. The polar vibrations' mean frequency, weighted by what each adds and taken over inverse squares, is 216 cm⁻¹.", "The lowest optical vibration's kinetic energy is 55% Ag and 31% O, and the highest one's 71% C and 28% O.", "Where the gap without exact exchange is narrow or closed, as it is here, HSE06's electronic permittivity can be far off.", "Whether it has a gap depends on its magnetic state, since it is a metal in at least one other that was tried.", "A comparison in PBEsol, with a U of 5 eV on Ag, on the crystal relaxed again, gave no result. In PBEsol+U the crystal has no gap, so it screens a steady field completely. That relaxation, and any run in PBEsol with phonons or Berry phases, count in this record's times, but not in its values.", "The remaining notes are on the crystal's structure and ground state.", "The crystal's relaxation began in space group R32 with 20 atoms in the primitive cell, and didn't keep that symmetry.", "The magnetic order is undecided, since the states that were compared may fill their orbitals differently.", "Against the structure on which the magnetic orders were first compared, the lowest one's relaxation shifts atoms by up to 0.26 Å.", "Without a U, the gap in r²SCAN of a compound with moments on an open d shell can be several times too narrow."]}, "run_times": {"this_property": ["r²SCAN finite-difference Γ-point phonons with their ground state (40 atoms, 108 k-points, spin-polarised): 44 min on 16 vCPUs (AMD EPYC).", "r²SCAN single point with Berry-phase polarisation, 121 runs (40 atoms, 144 k-points, spin-polarised): 50 s to 4.3 min each on 16 vCPUs, summing to 4.6 h.", "HSE06 single point (40 atoms, 24 k-points, spin-polarised): 2.8 min on 16 vCPUs (Intel Xeon).", "HSE06 DFPT permittivity and Born charges with their ground state (40 atoms, 24 k-points, further k-points of its own for the field's response, spin-polarised): 36 min on 32 vCPUs (Intel Xeon).", "PBEsol+U single point, 2 runs (40 atoms, 24 k-points, spin-polarised): 16 to 18 s each on 16 vCPUs (AMD EPYC).", "PBEsol+U search for the lowest filling of the orbitals (40 atoms, 9 k-points, spin-polarised, light settings): 43 s on 4 vCPUs (AMD EPYC).", "PBEsol+U relaxation, 4 runs (40 atoms, spin-polarised): from 88 s (108 k-points, 3 steps) to 3.8 min (60 k-points, 16 steps) on 16 vCPUs (AMD EPYC), summing to 12 min.", "PBEsol+U single point with band energies (40 atoms, 224 k-points, bands at 348 k-points, spin-polarised): 4.9 min on 16 vCPUs (AMD EPYC).", "Together these used 109 vCPU-hours."]}}